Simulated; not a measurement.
{"formula": "MgZn4Se5", "space_group": "P3m1", "property": "elastic stiffness", "method": {"name": "r²SCAN, from the stresses under strains of about 1% with the atoms relaxed, at 0 K", "program": "dft", "known_error": "In our tests of r²SCAN on semiconductors and insulators without moments, the bulk modulus was typically 6% from the measured one (167 crystals), and the shear modulus 4%, mostly too high (57)."}, "notes": ["The constants are the independent ones, in Voigt's notation, with x along a and y in the plane of a and b.", "The first three moduli are a polycrystal's, as Hill's means of Reuss's and Voigt's bounds, and they give the sound speeds and the Debye temperature. The hydrostatic bulk modulus is a single crystal's, in the limit of zero pressure. The minimum conductivity is Cahill's estimate of what vibrations alone would carry in the same solid fully disordered, at high temperature, and isn't the crystal's.", "An elastically stable crystal can still have unstable vibrations.", "The remaining notes are on the crystal's structure and ground state.", "The gap in r²SCAN is typically 20 to 30% too narrow, by our tests."], "values": {"bulk_modulus_GPa": 61.1, "shear_modulus_GPa": 25.7, "young_modulus_GPa": 67.7, "poisson_ratio": 0.32, "elastically_stable": true, "elastic_constants_GPa": {"C11": 97.9, "C12": 46.4, "C13": 36.1, "C33": 117, "C44": 20.8, "C14": -0.3}, "density_g_per_cm3": 4.82, "hydrostatic_bulk_modulus_GPa": 61.1, "bulk_modulus_bounds_GPa": [61.1, 61.1], "shear_modulus_bounds_GPa": [25.0, 26.4], "universal_anisotropy_index": 0.27, "bulk_over_shear_modulus": 2.37, "young_moduli_along_x_y_z_GPa": [72.4, 72.4, 98.8], "linear_compressibilities_along_x_y_z_per_TPa": [5.67, 5.67, 5.06], "longitudinal_sound_speed_km_per_s": 4.45, "transverse_sound_speed_km_per_s": 2.31, "mean_sound_speed_km_per_s": 2.58, "debye_temperature_K": 269, "minimum_lattice_thermal_conductivity_W_per_m_K": 0.62}, "structure": {"cell": {"a": 4.038, "c": 33.209}, "sites": [["Mg", "1a", 0, 0, 0], ["Mg", "1a", 0, 0, 0.2048], ["Zn", "1a", 0, 0, 0.4056], ["Zn", "1a", 0, 0, 0.6024], ["Zn", "1a", 0, 0, 0.7991], ["Zn", "1b", "1/3", "2/3", 0.1023], ["Zn", "1b", "1/3", "2/3", 0.3072], ["Zn", "1b", "1/3", "2/3", 0.504], ["Zn", "1b", "1/3", "2/3", 0.7008], ["Zn", "1b", "1/3", "2/3", 0.8974], ["Se", "1a", 0, 0, 0.1271], ["Se", "1a", 0, 0, 0.3315], ["Se", "1a", 0, 0, 0.5283], ["Se", "1a", 0, 0, 0.7251], ["Se", "1a", 0, 0, 0.9222], ["Se", "1b", "1/3", "2/3", 0.0285], ["Se", "1b", "1/3", "2/3", 0.2334], ["Se", "1b", "1/3", "2/3", 0.4299], ["Se", "1b", "1/3", "2/3", 0.6267], ["Se", "1b", "1/3", "2/3", 0.8234]], "relaxed_in": "r²SCAN", "starting_structure": "a calculated one from the Alexandria database"}, "ground_state": {"method": "r²SCAN", "program": "dft", "energy_above_hull_meV_per_atom": 14, "magnetic_order": "none"}, "run_times": {"this_property": ["r²SCAN relaxation in a fixed cell for the elastic constants, 2 runs (20 atoms, 49 k-points): 17 s (1 step) and 98 s (4 steps) on 4 vCPUs (AMD EPYC).", "r²SCAN relaxation in a fixed cell for the elastic constants (20 atoms, 49 k-points, 5 steps): 5 s on one H100 GPU.", "r²SCAN relaxation in a fixed cell for the elastic constants, 2 runs (20 atoms, 49 k-points): 41 s (5 steps) and 42 s (6 steps) on 16 vCPUs (AMD EPYC).", "Together these used 30 vCPU-minutes and 5 s of an H100."]}}